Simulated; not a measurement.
{"title": "The resistivity that dilute Zn adds to Ta", "method": "Plane-wave PAW DFT in our DFT code, at 570 eV with a Fermi–Dirac smearing of 0.1 eV. In a small cell of 64 sites, r²SCAN relaxed each defect from one or more shaken starts with no symmetry, and the lowest end was searched for lower electronic and magnetic states in each functional but LAK, which is run without spin, and only where r²SCAN finds no moment. A moment that gains under 0.01 eV is dropped. That form, and up to two within 0.2 eV of it, were then relaxed with their symmetry held in a large cell of 216 sites at the crystal's own lattice, which chose between them. The resistivity is that of a lone defect in the infinite metal, to all orders in the large cell's self-consistent potential (on 4×4×4 k-points), and is averaged over its equivalent sites and orientations. One at.% is one defect for each 100 of the crystal's atoms. PBEsol, RPBE and LAK take the same structure, scaled to their own volume of the crystal. It's the cold, dilute limit, with no phonons, clusters or Kondo effect, and with no spin–orbit coupling unless that is named.", "our tests": "In our r²SCAN tests on about ten symmetric defects in six good metals, a denser mesh or a smearing of 0.04 eV changed the resistivity by at most 2%, and a cell of half the size by at most 4% (or 5% for one very weak scatterer). On 28 impurities' places, about twice as many fresh starts of the same kinds found nothing lower by more than about 0.01 eV, but other kinds of start often did. The functionals' spread is no bound on the error. Where H, B, C, N, O, F, P, S, Cl or Ar stands for a host atom, it was also searched from farther off that site. That found a lower form or pair at about one site in five, as their records say. Other guests had that search only in a few roomy hosts. About 600 of the searched sites also had a wider search in VASP, which led to a still lower form or pair at about 4% of them, so some of the rest probably have one too.", "lab check": "This method passed its lab check on elemental metals. The main method differed from the measured residual resistivities of 67 solutes and vacancies, in 12 elemental metals, by 30% on average, where our limit for passing is 35%. The 6 vacancies were off by a factor of 1.6 on average (5 too high), and the 12 solutes in cobalt by a factor of 1.6 on average (11 too low). The worst was a magnetic solute, too low by a factor of 4.9 in r²SCAN, but within a quarter in three other functionals. The main method differed from 6 less certain values, among them Ru's only two, by a factor of 2.3 on average. We found no measurement for Rh, Ir or a compound.", "host": {"formula": "Ta", "structure": "bcc", "space group": "Im-3m (229)", "a, b and c in r²SCAN, Å": [3.305, 3.305, 3.305]}, "defects": [{"defect": "Zn on the Ta site", "the added resistivity in the dilute limit, in µΩ·cm per at.%, as a mean over directions": {"r²SCAN": 5.12, "PBEsol": 4.78, "RPBE": 5.11, "LAK": 6.02}, "the methods' range, as % of their mean": 24, "that resistivity from the small cell, in r²SCAN": {"relaxed": 5.05, "with the host's atoms left on their sites": 4.95, "relaxed, with spin–orbit coupling": 5.12}, "the relaxed defect, in r²SCAN": {"nearest atoms' distances from it, Å (and those of their sites in the perfect crystal)": ["8 Ta at 2.87 (2.86)", "6 Ta at 3.31 (3.31)"], "largest move of a host atom, Å": 0.01, "swelling of the crystal at a fixed number of sites, Å³, from the stress": -3.5, "Bader charge, e": -0.61}, "search": {"starts": 1}}], "series": ["The resistivity of Zn in place of an atom in conductors for wiring", "The resistivity of foreign atoms on the Ta site of Ta"], "structures, in r²SCAN": {"crystal": {"primitive vectors, Å": [[-1.6527, 1.6527, 1.6527], [1.6527, -1.6527, 1.6527], [1.6527, 1.6527, -1.6527]], "atoms, Å": ["Ta 0 0 0"], "supercell, in primitive vectors": [[6, 0, 0], [0, 6, 0], [0, 0, 6]]}, "Zn on the Ta site": {"place in the crystal, Å": [0.0, 0.0, 0.0], "nearest atoms, from there": ["Zn 0 0 0", "Ta 1.656 1.656 -1.656", "Ta -1.656 -1.656 1.656", "Ta 1.656 -1.656 1.656", "Ta -1.656 1.656 -1.656", "Ta -1.656 1.656 1.656", "Ta 1.656 1.656 1.656", "Ta 1.656 -1.656 -1.656", "Ta -1.656 -1.656 -1.656", "Ta 3.312 0 0", "Ta -3.312 0 0", "Ta 0 3.312 0", "Ta 0 0 3.312", "Ta 0 -3.312 0", "Ta 0 0 -3.312", "Ta 0 -3.298 3.298", "Ta 0 3.298 -3.298", "Ta -3.298 0 3.298", "Ta 3.298 3.298 0", "Ta 3.298 0 3.298", "Ta -3.298 3.298 0", "Ta 0 3.298 3.298", "Ta 0 -3.298 -3.298", "Ta 3.298 0 -3.298", "Ta 3.298 -3.298 0", "Ta -3.298 0 -3.298", "Ta -3.298 -3.298 0"]}}, "run_times": ["r²SCAN relaxation of the perfect crystal in our DFT code (1 atoms): 8 s on 8 vCPUs (AMD EPYC).", "r²SCAN relaxations from several starts, without symmetry, in our DFT code (64 atoms): 1,446 s on 16 vCPUs (Intel Xeon).", "r²SCAN search for lower electronic states in our DFT code, in which at least one calculation stopped for want of memory: 1,192 s on 16 vCPUs (AMD EPYC 9R45).", "r²SCAN search for lower electronic states in our DFT code (64 atoms): 34 s on one H100.", "PBEsol stresses of the perfect crystal, for its volume, in our DFT code (1 atoms): 8 s on 8 vCPUs (AMD EPYC).", "PBEsol search for lower electronic states in our DFT code (64 atoms): 850 s on 16 vCPUs (Intel Xeon).", "RPBE stresses of the perfect crystal, for its volume, in our DFT code (1 atoms): 8 s on 8 vCPUs (AMD EPYC).", "RPBE search for lower electronic states in our DFT code (64 atoms): 432 s on 16 vCPUs (Intel Xeon).", "r²SCAN relaxation in our DFT code (216 atoms): 869 s on 16 vCPUs (AMD EPYC 9755).", "r²SCAN residual resistivity in our DFT code, in which at least one calculation stopped for want of memory: 795 s on 16 vCPUs (AMD EPYC 9755).", "r²SCAN residual resistivity in our DFT code (216 atoms): 36 s on one H100.", "PBEsol residual resistivity in our DFT code, in which at least one calculation stopped for want of memory: 686 s on 16 vCPUs (AMD EPYC 9755).", "PBEsol residual resistivity in our DFT code (216 atoms): 27 s on one H100.", "RPBE residual resistivity in our DFT code, in which at least one calculation stopped for want of memory: 782 s on 16 vCPUs (AMD EPYC 9755).", "RPBE residual resistivity in our DFT code (216 atoms): 37 s on one H100.", "LAK stresses of the perfect crystal, for its volume, in our DFT code (1 atoms): 8 s on 8 vCPUs (AMD EPYC).", "LAK residual resistivity in our DFT code, in which at least one calculation stopped for want of memory: 219 s on 16 vCPUs (Intel Xeon 6975P-C).", "LAK residual resistivity in our DFT code (216 atoms): 39 s on one H100.", "r²SCAN residual resistivity in our DFT code, 2 runs (64 atoms): 88 to 193 s each on 16 vCPUs (AMD EPYC 9755, AMD EPYC 9R45).", "r²SCAN+SOC residual resistivity in our DFT code, in which at least one calculation stopped for want of memory: 431 s on 16 vCPUs (AMD EPYC 9R45).", "r²SCAN+SOC residual resistivity in our DFT code (64 atoms): 27 s on one H100.", "r²SCAN single point on the perfect supercell in our DFT code, 2 runs (64 to 216 atoms): 75 to 311 s each on 16 vCPUs (Intel Xeon, Intel Xeon 6975P-C).", "PBEsol single point on the perfect supercell in our DFT code (216 atoms): 241 s on 16 vCPUs (Intel Xeon 6975P-C).", "RPBE single point on the perfect supercell in our DFT code (216 atoms): 141 s on 16 vCPUs (AMD EPYC).", "r²SCAN stresses of the perfect crystal, for its volume, in our DFT code (1 atoms): 9 s on 8 vCPUs (AMD EPYC)."]}